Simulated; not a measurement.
{"formula": "Li3RhO4", "space_group": "C2/m", "property": "band gap", "method": {"name": "HSE06, without phonons or spin–orbit coupling", "program": "dft", "known_error": "In our one test on a magnet of a 4d or 5d metal HSE06's gap was about 2 eV wider than the measured one, and in 44 magnetic insulators of 3d metals it missed by 0.7 eV on average."}, "notes": ["Whether the gap is direct is judged in the zone of the magnetic cell, which is twice as large as the crystal's primitive cell and folds its bands.", "The remaining notes are on the crystal's structure and ground state.", "r²SCAN can choose the wrong magnetic order, or give one to a crystal that really has none."], "caution": "The crystal's structure or ground state is in some doubt; see the notes after the results.", "values": {"band_gap_eV": 1.97, "gap_type": "indirect", "least_direct_gap_eV": 2.13}, "structure": {"cell": {"a": 9.658, "b": 2.994, "c": 4.97, "beta": 102.58}, "sites": [["Li", "2a", 0, 0, 0], ["Li", "4i", 0.2521, 0, 0.7645], ["Rh", "2d", 0, 0.5, 0.5], ["O", "4i", 0.1145, 0, 0.3883], ["O", "4i", 0.3807, 0, 0.1458]], "relaxed_in": "r²SCAN", "starting_structure": "a calculated one from the Open Quantum Materials Database"}, "ground_state": {"method": "r²SCAN", "program": "dft", "energy_above_hull_meV_per_atom": 0, "band_gap_eV": 0.79, "magnetic_order": "antiferromagnetic"}, "notes_on_the_results": {"notes": ["The remaining notes are on the crystal's structure and ground state.", "The ground state leaves out spin–orbit coupling, which is strong on Rh, and can change or remove the moments, and with them the order and any gap."]}, "run_times": {"this_property": ["HSE06 single point with band energies (16 atoms, 80 k-points, bands at 8 k-points, spin-polarised): 55 s on 16 vCPUs (Intel Xeon)."]}}